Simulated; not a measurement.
{"formula": "K3In2I5", "space_group": "C2/m", "property": "refractive index and optical absorption", "method": {"name": "r²SCAN+rVV10 by independent particles, moved to HSE06's gap, without excitons, local fields, phonons or spin–orbit coupling", "program": "dft", "known_error": "In our tests on 54 crystals with direct gaps over 1.2 eV, it missed the refractive index measured below the gap by 3% on average, while Abbe numbers were about a quarter too high, and absorption near the edge was often only half the measured."}, "notes": ["If p, d or f levels of I form a band edge, spin–orbit coupling mixes them, which can shrink the spread between polarisations.", "The onsets share the error of HSE06's gap. In our tests on 31 oxides and halides of Zn, Cd, Ga, In, Ge, Sn or Sb, HSE06's gap was nearly always narrower than the measured one, by 0.55 eV on average.", "Coordinates of k are in the reciprocal axes of the conventional cell.", "The remaining notes are on the crystal's structure and ground state.", "The gap of a halide in r²SCAN+rVV10 is typically 25 to 35% too narrow, by our tests."], "caution": "Some of these results are doubtful; see the notes after them.", "structure": {"cell": {"a": 16.338, "b": 4.923, "c": 12.097, "beta": 119.47}, "sites": [["K", "2a", 0, 0, 0], ["K", "4i", 0.1995, 0, 0.7985], ["In", "4i", 0.4002, 0, 0.5984], ["I", "2c", 0, 0, 0.5], ["I", "4i", 0.1994, 0, 0.3007], ["I", "4i", 0.4004, 0, 0.101]], "relaxed_in": "r²SCAN+rVV10", "starting_structure": "a calculated one from the Alexandria database"}, "values": {"refractive_index_at_long_wavelengths": 2.05, "electronic_permittivity": 4.21, "refractive_index_at_589_nm": 2.18, "refractive_index_at_589_nm_by_polarisation": {"at 54° from c": 2.13, "at 25° from a": 2.21, "along b": 2.21}, "birefringence_at_long_wavelengths": 0.047, "birefringence_at_589_nm": 0.081, "abbe_number": 10, "onset_of_direct_absorption_at_1_per_μm_eV": 3.03, "onset_above_band_gap_eV": 0.05, "onset_of_direct_absorption_at_10_per_μm_eV": 3.44, "direct_absorption_at_589_nm_per_μm": 0, "efficiency_of_an_ideal_solar_cell_0.5_μm_thick_by_direct_absorption_percent": 4.0}, "ground_state": {"method": "r²SCAN+rVV10", "program": "dft", "energy_above_hull_meV_per_atom": 31, "magnetic_order": "none"}, "notes_on_the_results": {"notes": ["Every transition is moved up by 0.38 eV, which makes the least direct gap 3.03 eV, as in HSE06. The band gap in HSE06 is 2.98 eV, and without phonons nothing is absorbed between the two.", "The transition across r²SCAN+rVV10's least direct gap, at the zone-boundary point k = (1, 0, 0), is allowed: its Kane energy 2|p|²/m is 1.30 eV, as a mean over polarisations.", "Some polarisation reaches 1 per μm at 3.03 eV, and at 3.68 eV all of them do, a spread of 0.65 eV. The first polarisation lies at 28° from a and the last at 58° from a, 87° apart.", "Up to 10 eV, the mean ε₂, smoothed by 0.1 eV, has peaks of 5.5 at 4.3 eV, 5.8 at 5.1 eV and 4.6 at 6.7 eV.", "Sunlight (AM1.5G) offers 2.0 mA/cm² above the band gap of 2.98 eV, of which a film 500 nm thick on a mirror, with no reflection at its front, absorbs 1.6. With only the radiative loss of a perfect absorber with that gap, a film's efficiency would be 4.0%.", "Spin–orbit coupling, which is left out, narrows the least direct gap by 0.09 eV, and may move the onsets by as much."]}, "run_times": {"this_property": ["HSE06 single point with band energies (10 atoms, 24 k-points, bands at 3 k-points): 24 s on 16 vCPUs (AMD EPYC).", "r²SCAN+rVV10 single point with independent-particle optics (10 atoms, 48 k-points, 12-point k-mesh for the optics, 140 bands, k·p interpolation between the k-points): 85 s on 4 vCPUs (Intel Xeon).", "r²SCAN+rVV10 single point with independent-particle optics (10 atoms, 48 k-points, 1 k-point for the optics, 28 empty bands): 49 s on 4 vCPUs (Intel Xeon).", "Together these used 15 vCPU-minutes."]}}